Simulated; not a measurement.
{"formula": "NaI", "space_group": "Fm-3m", "property": "the electronic and static permittivities, Born charges and optical vibrations at Γ", "method": {"name": "the dielectric response, starting from the crystal as relaxed in HSE06", "program": "our DFT code", "run_in": "HSE06", "as_run": ["Our DFT code calculated the response to a field and the vibrations at Γ by perturbation theory in HSE06, for the relaxed crystal."], "by_quantity": ["birefringence: HSE06, of the electrons alone, at long wavelengths; in size", "refractive index: HSE06, of the electrons alone, at long wavelengths"], "in_general": "Perturbation theory gives the electronic permittivity and, except in most magnets, the Born charges. Where it can't take the ground state's functional, another stands in. Harmonic vibrations give the ions' part. Against measurements, r²SCAN's electronic permittivity was typically 5% off (HSE06's 2%), at worst 31% high or 66% low, and the top frequency 3%. Across 120 crystals, r²SCAN's static permittivity was typically 4% off below 20, and 21% above. Our DFT code gives the electrons' response and force constants. A repeat uses VASP. Our own scripts take slopes where runs give only forces or Berry phases, impose symmetry and sum rules, find the modes, and apply Gonze and Lee's formulas."}, "notes": ["Our DFT code calculated the response to a field and the vibrations at Γ by perturbation theory in HSE06, for the relaxed crystal."], "values": {"electronic_permittivity": 3.14, "static_permittivity": 7.9, "refractive_index": 1.772, "birefringence": 0, "lowest_optical_vibration_at_Γ_in_cm⁻¹": 106, "highest_vibration_at_Γ_without_the_longitudinal_shift_in_cm⁻¹": 106, "highest_vibration_at_Γ_with_the_longitudinal_shift_in_cm⁻¹": 168}, "structure": {"cell": {"a": 6.494}, "sites": [["Na", "4a", 0, 0, 0], ["I", "4b", 0.5, 0.5, 0.5]], "relaxed_in": "HSE06", "starting_structure": "a measured one from the Crystallography Open Database"}, "notes_on_the_results": {"notes": ["Electronic permittivity ε∞, with the ions held: 3.14. Well below the gap and above the vibrations, the mean gives a refractive index of 1.772.", "Born charges in e, as means over directions: Na +1.20, I −1.20.", "Static permittivity, with the ions free and the cell held: 7.88. The ions' part comes from the vibration at 106 cm⁻¹, whose kinetic energy is 85% Na and 15% I.", "Optical vibrations at Γ, without the longitudinal shift, in cm⁻¹: 106* (×3). Those marked * are infrared-active. With the field that a long polar wave brings, the highest frequency in any direction is 168 cm⁻¹."]}, "run_times": {"this_calculation": ["Our DFT code, HSE06 DFPT Γ-point phonons with their ground state (2 atoms, 5×5×5 k-mesh): 12 s on 16 vCPUs (AMD EPYC).", "Our DFT code, HSE06 single point (2 atoms, 4×4×4 k-mesh): 5 s on 16 vCPUs (AMD EPYC).", "Our DFT code, HSE06 DFPT permittivity and Born charges with their ground state (2 atoms, 4×4×4 k-mesh, 4×4×4 k-mesh for the field's response in a reduced basis, 3×3×3 k-mesh for the exact exchange in that response): 32 s on 16 vCPUs (Intel Xeon).", "Together these used 13 vCPU-minutes."]}}